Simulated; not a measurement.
{"formula": "CsNaS", "space_group": "P4/nmm", "property": "orbital make-up of the electronic states", "method": {"name": "r²SCAN+rVV10, with Löwdin's projections of the states", "program": "our DFT code", "known_error": "In our tests on 61 crystals, our DFT code and VASP agreed within 0.05 eV on a centre and 1 point on a share nine times in ten, but another choice of orbitals often changes a share by 10 to 60% of itself, and typically moves a centre by 0.1 eV, or by 0.3 for an early metal's d and 0.7 for a metal's p."}, "notes": ["Our DFT code projects the states on free atoms' orbitals, made orthogonal by Löwdin's method, and our own script averages over energy, so counts and shares are approximate.", "A shell's centre is the mean energy of the middle 80% of its filled states, over all its element's atoms, and its marks are the means around their 10% and 90% points. Its count includes its share of the bonds, so a formally empty shell has one too.", "Energies are from the valence-band top, and states are counted down to −17 eV. A shell may have gaps between its marks, so its centre is a mean and needn't be a level. Weight in a distant band can pull a mark far out, and the centre too.", "The shares of the highest filled and the lowest empty state are means over any states that are degenerate with them. Those within 0.3 eV can differ, since a flatter band nearby can outweigh that state.", "The empty d shell of Cs isn't projected on, so the other atoms' shares take in part of that weight.", "These states are calculated without spin–orbit coupling, which would split Cs 5p.", "The remaining notes are on the crystal's structure and ground state.", "The gap in r²SCAN+rVV10 is typically 20 to 30% too narrow, by our tests."], "caution": "Some of these results are doubtful; see the notes after them.", "structure": {"origin_choice": 2, "cell": {"a": 4.763, "c": 7.806}, "sites": [["Cs", "2c", 0.25, 0.25, 0.3523], ["Na", "2a", 0.75, 0.25, 0], ["S", "2c", 0.25, 0.25, 0.8078]], "relaxed_in": "r²SCAN+rVV10", "starting_structure": "a measured one from the Crystallography Open Database"}, "values": {"filled_shells": {"Cs 5p": {"electrons_per_atom": 5.9, "centre_eV": -8.25, "lower_mark_eV": -8.6, "upper_mark_eV": -8.0}, "S 3p": {"electrons_per_atom": 5.4, "centre_eV": -0.57, "lower_mark_eV": -1.2, "upper_mark_eV": -0.2}}, "shares_within_0.3_eV_of_the_valence_band_top_percent": {"S 3p": 95, "the rest": 5}, "shares_within_0.3_eV_of_the_conduction_band_bottom_percent": {"the rest": 100}, "shares_of_the_highest_filled_state_percent": {"S 3p": 97, "the rest": 3}, "shares_of_the_lowest_empty_state_percent": {"the rest": 100}}, "ground_state": {"method": "r²SCAN+rVV10", "program": "our DFT code", "energy_above_hull_meV_per_atom": 0, "magnetic_order": "none"}, "notes_on_the_results": {"notes": ["The highest energy at which Cs 5p holds most of the states is −7.89 eV, and the next band begins 6.50 eV above that.", "The rest of the states lies in shells that aren't named, such as most elements' outer s, or in no orbital, as between the atoms. At the conduction-band bottom it is so large that the named shells are a poor description. Most metals' empty p shells aren't projected on, so their neighbours' counts and shares take in part of that weight.", "The remaining notes are on the crystal's structure and ground state.", "Learned potentials relaxed some other structures of this formula and put them higher, and DFT didn't calculate them, so one may still be lower."]}, "run_times": {"this_property": ["Our DFT code, r²SCAN+rVV10 single point with density of states (6 atoms, 144 k-points, 1,008-point k-mesh for the density of states): 7 s on 16 vCPUs (AMD EPYC)."]}}